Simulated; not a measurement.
{"material": "amorphous Si₅₃Ge₃₂Ca₁₅ oxide", "family": "silicate glasses and oxynitrides", "design": {"base": "Si", "second": "Ge", "second_percent": 32, "third": "Ca", "third_percent": 15, "fourth": null, "fourth_percent": 0, "nitrogen": 0}, "nominal_atomic_percent": {"Ca": 5.26, "Ge": 11.23, "O": 64.91, "Si": 18.6}, "method": "One cell of this glass, which learned potentials quenched from the melt and DFT then relaxed. One cell's values scatter about the glass's. Springs kept the hot anions from pairing. So fast a quench leaves more disorder than a real glass has, and the composition may really crystallise or unmix. VASP then calculated the cells in r²SCAN+rVV10 at one k-point, without spin. A cell counts as relaxed if no force is over 0.15 eV/Å. A learned potential proposes how the ions follow a strain or a field, and directions in which it slides are pinned. That can leave one cell's modulus a fifth too high. The moduli are Voigt's averages, an upper bound. Neighbours are counted within 1.32 times the cation's usual distance to its three nearest anions, and their means are over the cations. The mean bond length averages each kind of bond's median. The formation energy is from the elements' crystals and molecules, whose runs had their own cutoff and k-meshes, with no correction. The electrons' responses are plain r²SCAN's. The spectrum is of independent electrons on a finer mesh, with the empty bands raised by HSE06's shift. Tauc's line is fitted where α is 30,000 to 200,000 per cm, and no gap is given where it ends well below the cells' lowest transitions. The index is at 633 nm, from ε∞ in a finite field, with that spectrum's dispersion.", "check_against_measurements": {"summary": "Against measurements on dense films and bulk glasses of oxides and oxynitrides, this method's mean error, and its root-mean-square error in a change, were: density 1% low and 5% (45 cases); Young's modulus 18% low and 21% (29 cases); index 1% high and 3% (34 cases); dielectric constant κ 3% low and 37% (76 cases); Tauc gap 13% low and 23% (31 cases, and 1 with no value). Over amorphous materials of all sorts, they were 1% high and 2% for 50 bond lengths, and 1% high and 13% for 53 coordination numbers. No formation energy or thermal conductivity was compared.", "properties": {"density": {"bar": "met", "least_change_taken_as_resolved": "12%"}, "Young's modulus": {"bar": "missed, with an error in a change of 21% (23% among films), against a bar of 11% and 64% for predicting no change", "least_change_taken_as_resolved": "26%"}, "refractive index": {"bar": "missed, with an error in a change of 4.1% among films, against a bar of 3.5% and 19% for predicting no change", "least_change_taken_as_resolved": "7%"}, "dielectric constant κ": {"bar": "missed, with an error in a change of 37% (45% among films), against a bar of 15% and 90% for predicting no change", "least_change_taken_as_resolved": "57%"}, "Tauc gap": {"bar": "missed, with an error in a change of 23%, against a bar of 9% and 39% for predicting no change", "least_change_taken_as_resolved": "26%"}, "mean bond length": {"bar": "missed, with an error in a change of 2.7% among films, against a bar of 2% and 22% for predicting no change", "least_change_taken_as_resolved": "4%"}, "mean coordination number": {"bar": "missed, with an error in a change of 13% (15% among films), against a bar of 10% and 69% for predicting no change", "least_change_taken_as_resolved": "17%"}}}, "atoms_in_the_cell": {"Ca": 5, "Ge": 12, "O": 65, "Si": 18}, "density_g_per_cm3": 3.115, "youngs_modulus_gpa": 65.26, "mean_coordination": 4.371, "mean_bond_length_angstrom": 1.832, "formation_energy_ev_per_atom": -2.559, "bulk_modulus_gpa": 47.869, "shear_modulus_gpa": 25.637, "failures": [], "structure_from_the_learned_potential": {"cubic_cell_side_angstrom": 11.2, "positions_angstrom": {"Ca": [[7.768, 10.933, 1.236], [7.962, 7.525, 4.552], [8.748, 9.838, 9.037], [0.985, 10.86, 8.181], [2.347, 2.401, 2.699]], "Ge": [[3.823, 10.924, 5.033], [6.649, 6.421, 10.351], [0.837, 0.337, 4.845], [4.467, 0.143, 7.95], [5.194, 7.183, 1.72], [7.109, 11.078, 5.158], [8.117, 5.933, 7.723], [5.285, 4.101, 6.007], [2.258, 4.26, 5.786], [10.706, 7.017, 7.991], [10.006, 2.756, 1.19], [5.572, 2.711, 1.154]], "O": [[1.966, 4.026, 4.14], [6.355, 6.576, 2.888], [2.605, 5.859, 6.527], [9.536, 10.345, 2.88], [9.168, 7.867, 2.243], [3.427, 0.522, 9.309], [5.483, 4.483, 4.305], [6.233, 4.254, 1.721], [4.659, 2.601, 10.779], [5.148, 5.512, 7.049], [11.032, 8.752, 9.028], [6.736, 3.315, 6.542], [9.202, 3.026, 10.863], [8.45, 0.404, 10.349], [3.795, 9.484, 4.065], [4.357, 7.31, 5.287], [9.876, 5.219, 7.582], [0.542, 8.926, 2.238], [5.18, 6.324, 0.169], [0.567, 1.157, 6.368], [7.599, 0.798, 6.67], [2.54, 0.706, 4.361], [9.221, 2.449, 4.122], [4.108, 8.915, 10.266], [7.238, 5.3, 9.131], [4.902, 11.181, 0.18], [0.963, 9.868, 5.496], [5.38, 0.423, 5.175], [0.486, 2.358, 0.896], [10.191, 4.638, 5.045], [0.713, 1.238, 9.612], [3.301, 10.798, 6.759], [0.623, 10.823, 0.493], [6.359, 7.835, 9.336], [1.858, 7.662, 4.432], [4.555, 2.076, 2.336], [7.564, 2.411, 8.9], [7.575, 6.118, 6.158], [2.577, 1.263, 0.42], [6.994, 1.934, 0.466], [7.283, 9.403, 5.364], [5.501, 9.965, 8.285], [3.713, 7.214, 2.649], [4.043, 7.716, 7.916], [2.965, 9.781, 1.322], [9.293, 1.339, 1.893], [9.713, 2.636, 6.857], [8.985, 7.425, 8.259], [5.359, 1.585, 7.848], [3.736, 3.304, 6.196], [5.498, 8.891, 1.327], [9.983, 11.19, 7.794], [10.418, 8.249, 4.345], [8.046, 4.861, 3.64], [1.513, 8.361, 11.057], [0.595, 6.423, 9.252], [0.858, 3.933, 6.814], [7.866, 6.522, 0.382], [0.277, 7.477, 6.53], [8.424, 9.096, 0.012], [10.123, 4.11, 2.299], [9.718, 0.283, 5.191], [10.367, 7.277, 0.047], [0.096, 0.956, 3.416], [7.69, 0.538, 3.648]], "Si": [[1.399, 9.513, 0.999], [8.062, 1.938, 10.377], [3.423, 7.908, 4.106], [3.918, 1.169, 10.74], [10.486, 4.03, 6.534], [4.341, 9.688, 0.478], [9.419, 3.973, 3.775], [10.246, 8.939, 2.868], [4.968, 8.565, 8.934], [0.603, 8.311, 5.205], [0.316, 7.721, 10.217], [6.515, 4.931, 3.158], [9.446, 0.847, 3.553], [4.012, 6.604, 6.717], [8.927, 7.731, 0.615], [1.004, 1.133, 11.128], [10.072, 1.041, 6.614], [6.885, 2.009, 7.493]]}}, "structure_relaxed_by_dft": {"cubic_cell_side_angstrom": 11.174, "positions_angstrom": {"Ca": [[7.735, 10.919, 1.218], [7.948, 7.504, 4.529], [8.71, 9.812, 9.017], [0.981, 10.829, 8.16], [2.333, 2.396, 2.68]], "Ge": [[3.821, 10.893, 5.011], [6.618, 6.385, 10.332], [0.839, 0.333, 4.832], [4.471, 0.15, 7.918], [5.182, 7.165, 1.717], [7.108, 11.058, 5.141], [8.078, 5.916, 7.706], [5.274, 4.093, 6.003], [2.246, 4.235, 5.784], [10.671, 6.992, 7.989], [9.995, 2.772, 1.184], [5.562, 2.718, 1.149]], "O": [[1.939, 3.995, 4.137], [6.35, 6.578, 2.895], [2.592, 5.839, 6.514], [9.496, 10.328, 2.864], [9.144, 7.843, 2.246], [3.429, 0.513, 9.284], [5.459, 4.485, 4.3], [6.213, 4.265, 1.719], [4.654, 2.614, 10.743], [5.137, 5.501, 7.056], [11.015, 8.713, 9.011], [6.741, 3.313, 6.514], [9.203, 3.044, 10.825], [8.44, 0.411, 10.322], [3.79, 9.457, 4.031], [4.344, 7.294, 5.279], [9.842, 5.203, 7.577], [0.541, 8.929, 2.245], [5.144, 6.301, 0.168], [0.554, 1.16, 6.349], [7.599, 0.794, 6.661], [2.537, 0.702, 4.336], [9.21, 2.445, 4.108], [4.107, 8.91, 10.245], [7.217, 5.257, 9.12], [4.914, 11.172, 0.184], [0.971, 9.84, 5.5], [5.374, 0.426, 5.185], [0.496, 2.352, 0.897], [10.179, 4.629, 5.049], [0.713, 1.253, 9.569], [3.293, 10.763, 6.738], [0.627, 10.794, 0.463], [6.342, 7.796, 9.303], [1.845, 7.637, 4.418], [4.543, 2.072, 2.33], [7.568, 2.424, 8.874], [7.549, 6.105, 6.134], [2.58, 1.26, 0.412], [6.992, 1.955, 0.458], [7.26, 9.378, 5.333], [5.51, 9.946, 8.259], [3.695, 7.178, 2.638], [4.015, 7.713, 7.9], [2.966, 9.772, 1.325], [9.273, 1.348, 1.872], [9.671, 2.624, 6.848], [8.947, 7.407, 8.25], [5.361, 1.596, 7.843], [3.729, 3.28, 6.192], [5.499, 8.878, 1.336], [9.96, 11.143, 7.774], [10.382, 8.247, 4.348], [8.031, 4.855, 3.646], [1.521, 8.321, 11.05], [0.599, 6.38, 9.239], [0.855, 3.907, 6.829], [7.833, 6.499, 0.395], [0.269, 7.44, 6.521], [8.386, 9.072, 0.014], [10.109, 4.125, 2.299], [9.68, 0.271, 5.172], [10.337, 7.252, 0.05], [0.091, 0.94, 3.398], [7.661, 0.555, 3.622]], "Si": [[1.403, 9.493, 0.998], [8.064, 1.951, 10.348], [3.41, 7.88, 4.092], [3.923, 1.177, 10.706], [10.46, 4.014, 6.54], [4.346, 9.68, 0.484], [9.405, 3.974, 3.776], [10.215, 8.926, 2.865], [4.961, 8.551, 8.91], [0.597, 8.285, 5.204], [0.327, 7.68, 10.204], [6.501, 4.931, 3.161], [9.423, 0.845, 3.528], [3.997, 6.59, 6.71], [8.897, 7.707, 0.618], [1.007, 1.137, 11.086], [10.03, 1.028, 6.599], [6.888, 2.014, 7.474]]}}, "run_times": ["melt and quench on the learned potential PET-MAD-S 1.6 (with VASP's single points, to correct its pressure), 6 runs (97 to 100 atoms): 8,166 to 10,441 s each on 4 vCPUs (AMD EPYC).", "r²SCAN+rVV10 relaxation in VASP, 6 runs (97 to 100 atoms): 535 to 1,759 s each on 16 vCPUs (AMD EPYC, Intel Xeon).", "r²SCAN response to a field in VASP, 4 runs (97 to 100 atoms): 1,802 to 2,793 s each on 16 vCPUs (AMD EPYC).", "r²SCAN response to a field in VASP (again, by damped steps, as the Born charges had missed their sum rule), 2 runs (99 to 100 atoms): 3,306 to 3,796 s each on 16 vCPUs (AMD EPYC).", "r²SCAN+rVV10 force constants in VASP, 4 runs (97 to 100 atoms): 940 to 1,570 s each on 16 vCPUs (AMD EPYC).", "r²SCAN+rVV10 elastic constants in VASP, 6 runs (97 to 100 atoms): 1,872 to 2,689 s each on 16 vCPUs (AMD EPYC, Intel Xeon).", "HSE06 levels in VASP, 4 runs (97 to 100 atoms): 235 to 326 s each on 16 vCPUs (AMD EPYC, Intel Xeon).", "r²SCAN optical spectrum in VASP, 4 runs (97 to 100 atoms): 864 to 1,017 s each on 16 vCPUs (AMD EPYC)."]}